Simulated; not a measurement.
{"formula": "TeI4", "space_group": "I4_1/amd", "property": "relaxed structure and ground state", "method": {"name": "r²SCAN+rVV10", "program": "dft", "spin_orbit_shift_from": {"band gap": "r²SCAN+rVV10+SOC", "formation energy": "r²SCAN+rVV10+SOC"}, "in_general": "The crystal is relaxed with density functional theory in a plane-wave PAW code, using r²SCAN+rVV10, with spin. That is r²SCAN, a meta-GGA functional, with the nonlocal rVV10 term for dispersion forces. DFT starts from a learned potential's guess (PET-MAD or PET-OMat) where that lies near the starting structure, and from the starting structure too where the guess goes far. A few collinear magnetic orders are tried wherever a moment survives, and the relaxation keeps the starting symmetry unless such an order lowers it. All this is at 0 K, for perfectly ordered crystals, without zero-point energy, spin–orbit coupling or a Hubbard U.", "caveats": ["The edges weren't searched for, so the gap with spin–orbit coupling may be narrower."]}, "values": {"volume_Å3_per_atom": 42.07, "density_g_per_cm3": 5.01, "formation_energy_eV_per_atom": -0.123, "cohesive_energy_eV_per_atom": 1.79, "band_gap_eV": 1.75, "least_direct_gap_eV": 1.79, "formation_energy_with_spin_orbit_eV_per_atom": -0.117, "band_gap_with_spin_orbit_eV": 1.45, "magnetic_order": "none"}, "structure": {"origin_choice": 2, "cell": {"a": 16.895, "c": 11.79}, "sites": [["Te", "16h", 0, 0.1106, 0.229], ["I", "16h", 0, 0.12, 0.5051], ["I", "16h", 0, 0.1261, -0.005], ["I", "32i", 0.1237, 0.0015, 0.2399]], "relaxed_in": "r²SCAN+rVV10", "starting_structure": "a calculated one from the Materials Project", "before_relaxation": {"space_group": "I4_1/amd", "origin_choice": 2, "cell": {"a": 17.337, "c": 12.095}, "sites": [["Te", "16h", 0, 0.1116, 0.23], ["I", "16h", 0, 0.124, 0.5014], ["I", "16h", 0, 0.1259, 0.0015], ["I", "32i", 0.1201, 0.0045, 0.2399]]}}, "notes_on_the_results": {"notes": ["Relaxed TeI₄: space group I4_1/amd, 40 atoms in the primitive cell, 42.07 Å³ per atom, 5.01 g/cm³", "Neighbours: Te has 6 I (3 at 2.77 to 2.79 and 3 at 3.23 to 3.26 Å). I1 has 3 Te (2 at 3.23 and 1 at 3.26 Å). I2 has 1 Te at 2.77 Å. I3 has 1 Te at 2.79 Å.", "The strongest bonds, judged by their lengths, form separate Te₄I₁₆ groups, and the shortest contact between those is I–I at 4.06 Å.", "Formation energy: −0.123 eV per atom, from trigonal Te (space group P3_121) and solid I₂ (space group Cmce).", "Magnetism: no moments survive from a start with parallel spins.", "Band gap (r²SCAN+rVV10): 1.75 eV, indirect, from the zone-boundary point k = (0.5, 0, 0.5) to a point near k = (0, 0, 0.53). At their nearest, the two edges' k-points lie 0.19 Å⁻¹ apart. The least direct gap is 1.79 eV, at a point near k = (0.31, 0, 0.47). Here k is in the reciprocal axes of the conventional cell.", "Band gap in r²SCAN+rVV10, with spin–orbit coupling: 1.45 eV, against 1.75 eV without it. The edges weren't searched for, so the gap with it may be narrower. With it the least direct gap is 1.51 eV.", "In r²SCAN+rVV10 the coupling raises the formation energy by 0.006 eV per atom, to −0.117."]}, "run_times": {"this_calculation": ["The learned potential PET-MAD, first guess at the structure, which DFT may not use (40 atoms): 12 s on 4 vCPUs (AMD EPYC).", "r²SCAN+rVV10 single point (40 atoms, 2×2×2 k-mesh, spin-polarised): 41 s on 16 vCPUs (Intel Xeon).", "r²SCAN+rVV10 single point (40 atoms, 4 k-points): 24 s on 4 vCPUs (AMD EPYC).", "r²SCAN+rVV10 relaxation, 2 runs (40 atoms): 31 s (2×2×2 k-mesh, 7 steps) and 50 s (45 k-points, 2 steps) on 16 vCPUs (AMD EPYC).", "r²SCAN+rVV10 single point with band energies, 3 runs (40 atoms, 2×2×2 k-mesh): from 56 s (bands at 29 k-points) to 2.1 min (bands at 60 k-points) on 16 vCPUs, summing to 4.5 min.", "r²SCAN+rVV10+SOC single point with band energies (40 atoms, 4 k-points, bands at 10 k-points): 2.3 min on 16 vCPUs (Intel Xeon).", "Together these used 2.4 vCPU-hours."]}}